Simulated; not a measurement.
{"formula": "La2Ni3IrGe4", "space_group": "P-4m2", "property": "plasma frequency and Fermi velocity", "method": {"name": "r²SCAN", "program": "The DFT code and BoltzTraP2 26.3.1", "known_error": "In our tests on 28 metals, its plasma frequencies missed the measured ones by 13% in the median and were mostly too high, most of all in the magnets Fe and FeSn, at 1.7 and 2.6 times the measured."}, "notes": ["BoltzTraP2 interpolated the bands from 300 irreducible k-points. The sums over the Fermi surface are at 300 K, without spin–orbit coupling. The plasma frequency is Drude's, unscreened. All electrons are taken to have one mean free path λ, which isn't calculated. Correlations that make electrons heavier are left out.", "These are the figures of the magnetic order that is given, and can change much with that order.", "The remaining notes are on the crystal's structure and ground state.", "r²SCAN can give a metal moments that are too large, or that the real one lacks, and can choose the wrong order."], "caution": "The crystal's structure or ground state is in some doubt; see the notes after the results.", "values": {"plasma_frequency_eV": 3.81, "rms_fermi_velocity_1e5_m_per_s": 4.36, "resistivity_times_mean_free_path_1e-16_ohm_m2": 15.6, "lowest_plasma_frequency_eV": 2.21, "highest_plasma_frequency_eV": 4.4, "resistivity_times_mean_free_path_along_best_axis_1e-16_ohm_m2": 11.9, "resistivity_times_mean_free_path_along_worst_axis_1e-16_ohm_m2": 40.9, "spin_polarisation_of_current_percent": 5}, "structure": {"cell": {"a": 4.183, "c": 9.956}, "sites": [["La", "2g", 0, 0.5, 0.257], ["Ni", "1a", 0, 0, 0], ["Ni", "2g", 0, 0.5, 0.6211], ["Ir", "1b", 0.5, 0.5, 0], ["Ge", "1c", 0.5, 0.5, 0.5], ["Ge", "1d", 0, 0, 0.5], ["Ge", "2g", 0, 0.5, 0.8664]], "relaxed_in": "r²SCAN", "starting_structure": "a calculated one from the Alexandria database"}, "ground_state": {"method": "r²SCAN", "program": "dft", "energy_above_hull_meV_per_atom": 15, "magnetic_order": "ferromagnetic", "kind_of_order_is_decided_in_this_method": false}, "notes_on_the_results": {"notes": ["The plasma frequency is 4.40 eV in the ab plane and 2.21 along c, with a root mean square of 3.81.", "The resistivity times λ is 11.9 × 10⁻¹⁶ Ω m² in the ab plane and 40.9 along c, with a harmonic mean of 15.6.", "The mean plasma frequency is 2.76 eV for the majority spin and 2.63 eV for the minority spin, which add in squares. In these sums the two spins have 0.29 and 0.22 states per eV and atom, with root-mean-square velocities of 4.19 and 4.57 × 10⁵ m/s. With one relaxation time, the current's spin polarisation is 5%, in favour of the majority spin.", "The remaining notes are on the crystal's structure and ground state.", "The magnetic order is undecided, since the lowest states are too close to rank with confidence."]}, "run_times": {"this_property": ["r²SCAN single point with band energies, 5 runs (10 atoms, 576 k-points, spin-polarised): from 18 s (bands at 126 k-points) to 91 s (bands at 320 k-points) on 16 vCPUs, summing to 5.0 min.", "BoltzTraP2, band interpolation and Boltzmann transport, 3 runs (10 atoms, 13 bands): from 4 s (126 irreducible k-points) to 8 s (300 irreducible k-points) on 4 vCPUs (AMD EPYC), summing to 17 s.", "Together these used 81 vCPU-minutes."]}}